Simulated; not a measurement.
{"film": "Ru", "face": "Ru(10-11)", "precursor": "Ru(dmbd)(CO)3", "co_reactants": ["N2H4"], "abbreviations": {"dmbd": "2,3-dimethylbutadiene, C6H10"}, "about": "A calculated cycle of thermal atomic layer deposition (ALD), in growth on one face of the film itself, so it says nothing of nucleation on another material. Its values are calculated, and use a measurement only where they say so. The precursor and the process may never have been tried, and volatility wasn't calculated. * marks an adsorbed species, (g) a gas and (s) a solid. Formulas show which atoms are joined, and no multiple bonds.", "caveat": "In rev-vdW-DF2's tests of this slab with Cl, CO and an adatom, a finer k-mesh than the energies' moved an energy of adsorption by up to 0.02 eV (1.0%), a wider cell (where the site was the same) by 0.008 eV (0.4%), and more held layers by 0.09 eV (4.8%), where the percentages are of those energies' mean size.", "series": ["Thermal ALD on Ru(10-11) with N2H4, in which the metal's precursor changes", "Thermal ALD on Ru(10-11) from Ru(dmbd)(CO)3, in which the co-reactant changes", "Thermal ALD from Ru(dmbd)(CO)3 and N2H4, in which the film or its face changes"], "conditions": "Ru(dmbd)(CO)3 at 10 Pa for 2 s, then N2H4 at 100 Pa for 10 s, each followed by 5 s in vacuum.", "method": {"slab": "The slab was cut from the crystal at rev-vdW-DF2's lattice (a = 2.711, c = 4.276 Å), and is 6.5 Å thick, with its lowest 50% of atoms held. In rev-vdW-DF2 its surface energy is 10% above that of the lowest face that was tried, (0001).", "dft": "Plane-wave PAW DFT in our DFT code. Each adsorbed fragment and each step was calculated alone on a slab about 11 to 14 Å wide. Learned potentials proposed poses and paths, and rev-vdW-DF2 gave the structures and the adsorbates' harmonic vibrations. r²SCAN+rVV10, optB88-vdW and RPBE are single points on those. optB88-vdW is close kin to rev-vdW-DF2, so their agreement shows little. RPBE has no dispersion, and can leave a molecule unbound on those structures, which acts as a false barrier to its landing, so its kinetics means little for bulky precursors.", "network": "The steps were listed by rule: the loss of each ligand, the scissions of small fragments, chosen transfers of H and of ligands, and the ways to volatile products. A step outside that list may be faster. A metal complex or silane that any of our cycles doses is taken only in the pose in which it lands, even where a step makes it on the face. Some have a form that is lower by 0.2 to about 2 eV, so such a step can be far too slow. A larger ligand breaks down only by the one or two routes that a rough search with the learned potential PET-MAD found easiest, and takes H in one order. That choice matters: for one Ru precursor, adding other cycles' carbon fragments cut the growth 7 to 600 times, and the precursor's own deposition thousands of times.", "rates": "Harmonic transition-state theory, on the adsorbates' own modes less a saddle's lowest, with those under 50 cm⁻¹ raised to that, and ideal gases with their full entropy. There's no tunnelling, and equivalent paths count once. Diffusion and a molecule's landing in its adsorbed state are assumed to have no barrier. An atom joins or leaves a solid, with no barrier, as a bare adatom. On a flat face a lone one usually lies well above the solid, so the last ligand may leave more easily at a real step or island. A metal atom can also do so with one of the face's O, as at a kink, and in a further run with one halogen. Either can give etching, which may or may not be real. Where DFT's layers of a compound film's own elements, or of Al or Zn, gather into islands, atoms also pass straight between those and the solids, which can speed etching as well as growth, though a step's values are a lone adatom's. Other atoms first have to leave theirs.", "simulation": "Our own mean-field rate equations, with 15 sites a nm² and nothing fitted to measurements, ran from the clean face for up to 100 cycles. Residues can go on building up for thousands, so even a growth that isn't marked as still changing may later fall, or stop. By-products never return, one with a metal, Si or B but no C or H leaves no faster than its vapour pressure in that functional allows (where it isn't also a reactant, and the calculated solids and 100 Pa of O2 can make it up; RPBE's is often many powers of ten above the others', and can give false etching), and the face keeps its structure. In a cycle, residues stay on top and block the face, and a solid that their chemical potentials favour is only noted. The precursor was also run by itself, on the steps that all its cycles on this face share, and once more with its metal's carbides, nitrides, oxides and phosphides free to grow and one atomic layer of the film within reach. Any carbon of its own can also become graphite, with no barrier, in a third such run, and in no other. In those three its own O, and its N except on a nitride, are crowded as its other fragments are. No other solid has a surface of its own, so the model can miss the growth of an oxide that ends a real window. The cycles ended sooner only where they repeated exactly, or were very slow to integrate. Any others are marked as still changing if their deposit varied by over 5% plus 0.005 atoms a nm² in the last 30, unless they swing. A swing's mean can depend on the time steps. Bare foreign adatoms that are under 1e-20 a site name no solid, unless the face also holds islands of them, or bare carbon chains.", "crowding": "A fragment's binding weakens as in DFT's layers of it, or of one with the same two or more atoms other than H, and steeply beyond the densest, which a small cell can make too sharp for a large ligand. Any other, and NH3, is raised by the layer's spreading pressure times its van der Waals footprint, and if it's volatile by at most its binding. Any attraction in DFT's layers is left out, unless single atoms gather into islands. A gas with a calculated vapour pressure counts as volatile above 1e-4 Pa, a sharp switch that can itself start or stop the growth. Only this cycle's own layers lend their curves, so another cycle on this face may crowd the same fragment differently. A molecule that may lie on top of the layer takes almost no room, so one that evaporates slowly can pile up past a layer. A metal complex's saddle is raised as its reactants are, and any other by the mean of its two sides. There are no hydrogen bonds between unlike species, so NH3 and H2O are hindered too much. In 5678 of our rev-vdW-DF2 calculations of a fragment or a saddle in a layer of another, made after this rule was chosen, the mean rise was 0.52 eV, and 0.80 eV by this rule, whose mean error was 0.50 eV (77% of the rises' mean size). 40% of those layers were of O, CO, Cl or F, and 75% on pure metals. A full layer can jam, since a step's products need their whole size in it, which can give a false lack of growth. Growth can be very sensitive to those sizes: making one residue 7% smaller cut one cycle's a hundredfold, and giving fragments that differ only in H their own sizes, in place of one, moved some onsets by over 200 K, in several functionals alike. The model also assumes that H crowds only H, that bare metal atoms crowd only each other, that a co-reactant's own O, N, halogen, Si, B, Al or Zn species crowd only each other (but for O beside a halide or oxide precursor), and that all the rest crowd each other. In DFT's layers those groups do crowd each other. The assumption stands in for a real layer's defects and for reactions on top of it, so the groups' amounts can add up to more than a real face holds. One further run has a single group. Where a layer was calculated in two cells, and its lone fragment binds more strongly in the wider one than in the narrower, that gain is left out, as is any smaller repulsion."}, "checks_against_measurements": ["This model missed our pass mark against published processes (70% of each outcome right, and temperatures within 50 K, better than guessing their median and 75% in order). So did an earlier version, whose cases guided its changes. It ran at its own doses, on flat faces, and is fitted to no case, but wasn't built blind to any. Growth counted, self-limited or not, at any temperature that the paper tried, unless one foreign solid stayed favoured. The figures are rev-vdW-DF2's. Its new cases are too few for a pass. Of 6 processes that grew the metal, it grew it in 3, but all of those are just old cases with one more dose. In 6 that grew an oxide or a nitride, it grew no metal, but nothing else either. For 7 precursors, its temperatures of decomposition were a mean 219 K from the published ones (42% of the absolute temperature; +162 K with its sign), or 120 K (23%; +40 K) if their carbon can become graphite, against 85 K for guessing their median. Many of the published ones are only upper bounds, and one is disputed. On the old cases, which are no test of the changes, it grew the metal in 19 of the 24 that did (RPBE in 4, and rev-vdW-DF2 in 2 if every adsorbate crowds every other), and wrongly in 3 of the 11 that didn't. It was off by 78 K (16%; +58 K) in 18 lowest reported temperatures of growth, against 47 K for guessing, and by 267 K (50%; +255 K) in 8 of decomposition, or 126 K (24%; +37 K) with graphite, against 86 K. Temperatures outside 50 to 650 °C count as those ends, and without graphite 9 of the 15 precursors didn't decompose below 650 °C. Most of the processes that grew the metal burn the ligands of Ru, Rh or Ir, and none confirms the model's growth from a chloride, or of a silicide or an aluminide.", "The model also missed our pass mark on published processes for Co, Cu, Ni, Pt, W and four nitrides, with no silicide or aluminide among them. They were listed beforehand, but the model was then changed after runs on closely related cycles, and a few weren't calculated. In rev-vdW-DF2 it grew the metal in 13 of 15 that did (7 if every adsorbate crowds every other, and 4 in RPBE), though two of those were only a Cu precursor's own decomposition. The count stayed at 13 until more of nitrogen's steps were added, which made it 14, but that came after these results had been seen, so the gain is no test. It grew the metal in just 2 of 12 more that had been set aside as poorer tests. It grew a conducting nitride in 2 of 10 that did, and only from 450 °C. Of 28 that gave an oxide, another nitride or nothing, it wrongly grew the conductor in 11 (4 with that crowding), and nothing in 14. With O₂ or O₃ as the only co-reactant, all 12 processes of Co, Cu, Ni and W really gave oxides, but it gave the metal in 7. It was off by a mean 122 K (23% of the absolute temperature; +89 K with its sign) in 11 lowest reported temperatures of growth, most of all on the nitrides, against 79 K for guessing their median. In 11 temperatures of decomposition, many only bounds and none on Cu or Ni, it was off by 264 K (51%; +264 K), or 135 K (26%; +84 K) with graphite, against 66 K. Those figures count as 650 °C the 2 that didn't grow below that, and the 7 that didn't decompose (1 with graphite).", "Against the tabulated enthalpies of 26 whole reactions of 12 precursors (halides, carbonyls and RuO₄), for each molecule of precursor, the mean absolute error was 1.57 eV (47% of the mean size) in rev-vdW-DF2, 1.59 (47%) in r²SCAN+rVV10, 1.94 (57%) in optB88-vdW and 1.76 (52%) in RPBE. Every one was too far uphill in every method, so the methods' spread doesn't show this error. VASP repeated three of them in all but RPBE, and was a further 0.05 to 0.36 eV uphill (2% to 13% of the error). In rev-vdW-DF2, 93 differences between them of over 0.3 eV (5.1 on average) were 15% off, and 95% had the right sign. So rev-vdW-DF2 missed our pass mark (0.5 eV and 15%). For 3 that burn two precursors' ligands, the mean absolute error was 5.53 eV (8.9% of the mean size) in rev-vdW-DF2, 4.46 (7.1%) in r²SCAN+rVV10, 5.67 (9.1%) in optB88-vdW and 4.88 (7.8%) in RPBE. So rev-vdW-DF2 missed our pass mark (the same).", "Against 15 barriers of small molecules on Ru, Rh, Ir and NiAl, derived from measurements (three are those of functionals that match molecular beams, one of them RPBE), the mean absolute error was 0.41 eV (46% of the mean size) in rev-vdW-DF2, 0.50 (55%) in r²SCAN+rVV10, 0.35 (39%) in optB88-vdW and 0.16 (18%) in RPBE. On average rev-vdW-DF2 put the 7 from the gas 0.56 eV (77%) too low, the 5 splittings on the surface 0.29 eV (31%) too low and the 3 recombinations 0.28 eV (22%) too high. In rev-vdW-DF2, 29 differences between them of over 0.2 eV (0.87 on average) were 58% off, and 86% had the right sign. So rev-vdW-DF2 missed our pass mark (0.2 eV and 25%, with differences under 50% off and 85% right in sign). RPBE met it. Trends between faces are barely tested. No measured case had a halogen, a precursor or a large ligand, or was on Mo or a silicide.", "Against 9 binding energies of H, O and small molecules on Ru, Rh and Ir, derived from measurements, the mean absolute error was 0.33 eV (29% of the mean size) in rev-vdW-DF2, 0.49 (43%) in r²SCAN+rVV10, 0.33 (29%) in optB88-vdW and 0.29 (25%) in RPBE. In rev-vdW-DF2, all of them were too strong. RPBE's error is mostly that of NH₃ and two alkanes, which it binds too weakly or not at all. In rev-vdW-DF2, 7 differences between them of over 0.2 eV (0.61 on average) were 25% off, and 100% had the right sign. So rev-vdW-DF2 missed our pass mark (0.2 eV and 25%, with differences under 50% off and 85% right in sign). Trends between faces are barely tested. No measured case had a halogen, a precursor or a large ligand, or was on Mo or a compound."], "this_network": {"fragments": 74, "steps": {"with a saddle": 108, "with no saddle on their lowest proposed path": 2, "with an estimated top": 2}, "layers": 17}, "how_steps_are_given": "Each functional's list is the reaction energy and the barrier (electronic, in eV), and log10 of the rate constant per second at 200, 300 and 400 °C. All are for the bare face, and count from reactants that lie apart, so crowding changes them. A rate is the constant times each reactant's coverage, and a landing's is for one site at its dose's pressure. The bonds and the prefactor are rev-vdW-DF2's, and the prefactor goes with the electronic barrier at 300 °C. The lists of fastest steps rank only scissions, chosen transfers and desorption, and not additions or most other reverse steps, which may be faster.", "cycle": {"simulation": "rev-vdW-DF2's at 375 °C", "outcome": "self-limited growth", "its last cycle's balance for each Ru atom, to two figures, without traces but with side reactions, which an endless supply of gas can make huge": "Ru(dmbd)(CO)3(g) + 9400 N2H4(g) → Ru(s) + 0.049 dmbd(g) + 5.7 HCN(g) + 3 CO(g) + 19000 H2(g) + 9400 N2(g)", "route": "One closed route along that cycle's net flows, for one unit of Ru. Others run beside it, so its net reaction needn't be the balance.", "net": {"reaction": "Ru(dmbd)(CO)3(g) + 3 N2H4(g) → Ru(s) + 6 HCN(g) + 3 CO(g) + 8 H2(g)", "electronic energy, and free energy at 200, 300 and 400 °C with each gas at 1 bar, in eV": {"rev-vdW-DF2": [10.63, -0.28, -2.08, -3.89], "r²SCAN+rVV10": [11.93, 1.02, -0.77, -2.59], "optB88-vdW": [9.96, -0.95, -2.74, -4.56], "RPBE": [9.13, -1.78, -3.58, -5.39]}, "agreement": "The functionals agree on the sign at 300 °C, where they differ by up to 2.81 eV, or 123% of its mean size.", "by_other_methods": {"about": "Enthalpy at 298 K, partly from measurement. The gases and the solid's free atoms are in each method, in Gaussians, with rev-vdW-DF2's vibrations. The atoms condense by their elements' measured enthalpies of sublimation (CRC Handbook, 2000), and a compound forms from its elements in rev-vdW-DF2. It has no spin–orbit coupling, whose lowering of a heavy atom would put deposition further downhill. No rate or simulation uses it. Against the tabulated enthalpies of 12 reductions of gaseous halides and oxides by H₂, the mean absolute error was 0.46 eV (20% of the mean size) in ωB97M-V, 0.55 (23%) in ωB97M(2) and 0.35 (15%) in CCSD(T). So ωB97M-V missed our pass mark (0.5 eV and 15%). On the 26 reactions by which the slabs' methods were checked, the mean absolute error was 0.72 eV (21% of the mean size) in ωB97M-V, 0.85 (25%) in ωB97M(2) and 0.32 (9.4%) in CCSD(T). On the 3 that burn ligands, the mean absolute error was 1.68 eV (2.7% of the mean size) in ωB97M-V, 1.68 (2.7%) in ωB97M(2) and 0.32 (2.1%) in CCSD(T) (on the 1 that gave a value). No scored case had Rh or Ir.", "enthalpy_at_25_°C_eV": {"CCSD(T)": 6.53, "ωB97M-V": 7.0, "ωB97M(2)": 7.32}}}, "doses": [{"dose": "Ru(dmbd)(CO)3", "sum": "Ru(dmbd)(CO)3(g) → Ru(s) + 2 CHCC* + 3 CO(g) + 4 H2(g)", "steps": [{"step": "Ru(dmbd)(CO)3(g) → Ru(dmbd)(CO)3*", "rev-vdW-DF2": [-4.44, 0.0, 3.7, 3.7, 3.6], "r²SCAN+rVV10": [-5.17, 0.0, 3.7, 3.7, 3.6], "optB88-vdW": [-4.16, 0.0, 3.7, 3.7, 3.6], "RPBE": [-1.48, 0.0, 3.7, 3.7, 3.6]}, {"step": "Ru(dmbd)(CO)3* → Ru(CH3C(CH)C(CH2)CH3)(CO)3* + H*", "rev-vdW-DF2": [-0.53, 0.3, 11.3, 11.6, 11.9], "r²SCAN+rVV10": [-0.51, 0.32, 11.1, 11.5, 11.8], "optB88-vdW": [-0.48, 0.36, 10.7, 11.1, 11.5], "RPBE": [-0.52, 0.31, 11.2, 11.6, 11.9], "bonds_at_the_saddle": "C–H 1.55 Å", "log10_prefactor": 14.3}, {"step": "Ru(CH3C(CH)C(CH2)CH3)(CO)3* → Ru(CO)3* + CH3C(CH)C(CH2)CH3*", "rev-vdW-DF2": [-0.28, 0.26, 9.6, 9.9, 10.2], "r²SCAN+rVV10": [-0.39, 0.19, 10.3, 10.5, 10.7], "optB88-vdW": [-0.14, 0.3, 9.0, 9.5, 9.8], "RPBE": [-0.14, 0.3, 9.1, 9.5, 9.9], "bonds_at_the_saddle": "Ru–C 2.91 Å", "log10_prefactor": 12.2}, {"step": "CH3C(CH)C(CH2)CH3* → CH3C(CH)C(CH)CH3* + H*", "rev-vdW-DF2": [-0.57, 0.3, 10.6, 11.0, 11.3], "r²SCAN+rVV10": [-0.65, 0.31, 10.4, 10.9, 11.2], "optB88-vdW": [-0.48, 0.33, 10.3, 10.8, 11.1], "RPBE": [-0.52, 0.28, 10.8, 11.2, 11.5], "bonds_at_the_saddle": "C–H 1.56 Å", "log10_prefactor": 13.7}, {"step": "CH3C(CH)C(CH)CH3* → CH3C(C)C(CH)CH3* + H*", "rev-vdW-DF2": [-0.65, 0.3, 10.9, 11.3, 11.6], "r²SCAN+rVV10": [-0.7, 0.3, 10.9, 11.3, 11.7], "optB88-vdW": [-0.59, 0.32, 10.7, 11.1, 11.5], "RPBE": [-0.66, 0.29, 11.0, 11.4, 11.7], "bonds_at_the_saddle": "C–H 1.59 Å", "log10_prefactor": 14.0}, {"step": "CH3C(C)C(CH)CH3* → CH3C(C)C(C)CH3* + H*", "rev-vdW-DF2": [-0.52, 0.43, 9.8, 10.4, 10.9], "r²SCAN+rVV10": [-0.61, 0.46, 9.5, 10.2, 10.7], "optB88-vdW": [-0.46, 0.44, 9.6, 10.3, 10.8], "RPBE": [-0.47, 0.4, 10.1, 10.7, 11.1], "bonds_at_the_saddle": "C–H 1.64 Å", "log10_prefactor": 14.2}, {"step": "CH3C(C)C(C)CH3* → CH3C(C)C(C)CH2* + H*", "rev-vdW-DF2": [0.09, 0.85, 4.7, 6.0, 7.0], "r²SCAN+rVV10": [0.02, 0.86, 4.7, 6.0, 7.0], "optB88-vdW": [0.19, 0.93, 3.9, 5.4, 6.4], "RPBE": [0.35, 0.97, 3.4, 5.0, 6.1], "bonds_at_the_saddle": "C–H 1.52 Å", "log10_prefactor": 13.5}, {"step": "CH3C(C)C(C)CH2* → CH3C(C)C(C)CH* + H*", "rev-vdW-DF2": [0.01, 0.69, 7.3, 8.4, 9.1], "r²SCAN+rVV10": [-0.06, 0.69, 7.3, 8.4, 9.1], "optB88-vdW": [0.14, 0.8, 6.1, 7.4, 8.3], "RPBE": [0.12, 0.79, 6.3, 7.5, 8.4], "bonds_at_the_saddle": "C–H 1.65 Å", "log10_prefactor": 14.4}, {"step": "CH3C(C)C(C)CH* → CH2C(C)C(C)CH* + H*", "rev-vdW-DF2": [-0.25, 0.52, 8.2, 8.9, 9.4], "r²SCAN+rVV10": [-0.32, 0.52, 8.2, 8.9, 9.5], "optB88-vdW": [-0.15, 0.62, 7.1, 8.0, 8.7], "RPBE": [-0.04, 0.72, 6.1, 7.2, 8.0], "bonds_at_the_saddle": "C–H 1.53 Å", "log10_prefactor": 13.5}, {"step": "CH2C(C)C(C)CH* → CH2CC* + CHCC*", "rev-vdW-DF2": [-0.16, 0.86, 5.0, 6.5, 7.6], "r²SCAN+rVV10": [-0.31, 0.87, 4.9, 6.4, 7.5], "optB88-vdW": [-0.21, 0.84, 5.1, 6.7, 7.7], "RPBE": [-0.28, 0.86, 5.0, 6.5, 7.6], "bonds_at_the_saddle": "C–C 2.05 Å", "log10_prefactor": 14.1}, {"step": "Ru(CO)3* → Ru(CO)2* + CO*", "rev-vdW-DF2": [-0.7, 0.04, 12.7, 12.8, 12.9], "r²SCAN+rVV10": [-0.81, 0.02, 13.0, 13.1, 13.1], "optB88-vdW": [-0.61, 0.0, 13.0, 13.1, 13.1], "RPBE": [-0.59, 0.0, 13.0, 13.1, 13.1], "bonds_at_the_saddle": "Ru–C 2.80 Å", "log10_prefactor": 13.2}, {"step": "Ru(CO)2* → Ru(CO)* + CO*", "rev-vdW-DF2": [-0.04, 0.39, 9.2, 9.9, 10.4], "r²SCAN+rVV10": [0.04, 0.43, 8.7, 9.5, 10.1], "optB88-vdW": [-0.06, 0.31, 9.9, 10.5, 11.0], "RPBE": [-0.16, 0.25, 10.6, 11.1, 11.4], "bonds_at_the_saddle": "Ru–C 3.05 Å", "log10_prefactor": 13.3}, {"step": "CH2CC* → CHCC* + H*", "rev-vdW-DF2": [-0.24, 0.49, 9.4, 10.1, 10.6], "r²SCAN+rVV10": [-0.31, 0.49, 9.4, 10.1, 10.6], "optB88-vdW": [-0.12, 0.59, 8.3, 9.2, 9.8], "RPBE": [-0.1, 0.61, 8.2, 9.1, 9.7], "bonds_at_the_saddle": "C–H 1.56 Å", "log10_prefactor": 14.4}, {"step": "Ru(CO)* → Ru* + CO*", "rev-vdW-DF2": [-0.08, 0.18, 10.7, 11.1, 11.4], "r²SCAN+rVV10": [-0.01, 0.2, 10.5, 10.9, 11.2], "optB88-vdW": [-0.09, 0.08, 11.8, 12.0, 12.1], "RPBE": [-0.09, 0.04, 12.2, 12.3, 12.4], "bonds_at_the_saddle": "Ru–C 2.91 Å", "log10_prefactor": 12.7}, {"step": "CO* → CO(g)", "times": "3", "rev-vdW-DF2": [2.19, 2.19, -6.9, -2.9, -0.2], "r²SCAN+rVV10": [2.37, 2.37, -8.8, -4.5, -1.5], "optB88-vdW": [2.07, 2.07, -5.6, -1.8, 0.7], "RPBE": [1.63, 1.63, -0.9, 2.0, 4.0], "log10_prefactor": 16.3}, {"step": "2 H* → H2*, with no saddle by assumption", "times": "4", "note": "Many starts of H2* fell apart as they relaxed on the learned potential PET-MAD, so the simulation lets it split and rejoin with no saddle, beside any path that has one. DFT didn't test that.", "reaction_energy_eV": {"rev-vdW-DF2": 0.81, "r²SCAN+rVV10": 0.92, "optB88-vdW": 0.74, "RPBE": 0.74}}, {"step": "H2* → H2(g)", "times": "4", "rev-vdW-DF2": [0.53, 0.53, 9.0, 9.9, 10.5], "r²SCAN+rVV10": [0.68, 0.68, 7.4, 8.6, 9.4], "optB88-vdW": [0.47, 0.47, 9.6, 10.4, 10.9], "RPBE": [0.32, 0.32, 11.3, 11.8, 12.1], "log10_prefactor": 14.6}, {"step": "Ru* → Ru(s)", "reaction_energy_eV": {"rev-vdW-DF2": -0.82, "r²SCAN+rVV10": -0.86, "optB88-vdW": -0.75, "RPBE": -0.7}}]}, {"dose": "N2H4", "sum": "3 N2H4(g) + 2 CHCC* → 6 HCN(g) + 4 H2(g)", "steps": [{"step": "N2H4(g) → N2H4*", "times": "3", "rev-vdW-DF2": [-1.83, 0.0, 5.2, 5.1, 5.1], "r²SCAN+rVV10": [-2.01, 0.0, 5.2, 5.1, 5.1], "optB88-vdW": [-1.8, 0.0, 5.2, 5.1, 5.1], "RPBE": [-0.96, 0.0, 5.2, 5.1, 5.1]}, {"step": "CHCC* → CHC* + C*", "times": "2", "rev-vdW-DF2": [-0.85, 0.91, 3.7, 5.3, 6.5], "r²SCAN+rVV10": [-0.99, 0.87, 4.2, 5.7, 6.8], "optB88-vdW": [-0.73, 1.04, 2.4, 4.3, 5.6], "RPBE": [-0.79, 0.96, 3.2, 4.9, 6.1], "bonds_at_the_saddle": "C–C 1.82 Å", "log10_prefactor": 13.4}, {"step": "N2H4* → 2 NH2*", "times": "3", "rev-vdW-DF2": [-2.09, 0.37, 10.0, 10.5, 10.9], "r²SCAN+rVV10": [-2.21, 0.44, 9.2, 9.9, 10.4], "optB88-vdW": [-2.13, 0.34, 10.2, 10.8, 11.1], "RPBE": [-2.0, 0.43, 9.3, 10.0, 10.5], "bonds_at_the_saddle": "N–N 1.82 Å", "log10_prefactor": 13.8}, {"step": "CHC* → CH* + C*", "times": "2", "rev-vdW-DF2": [-1.05, 0.52, 7.7, 8.6, 9.2], "r²SCAN+rVV10": [-1.2, 0.52, 7.7, 8.6, 9.2], "optB88-vdW": [-0.97, 0.58, 7.0, 8.1, 8.8], "RPBE": [-0.96, 0.55, 7.3, 8.3, 9.0], "bonds_at_the_saddle": "C–C 1.92 Å", "log10_prefactor": 13.2}, {"step": "NH2* → NH* + H*", "times": "6", "rev-vdW-DF2": [-0.64, 0.71, 7.3, 8.4, 9.1], "r²SCAN+rVV10": [-0.74, 0.71, 7.3, 8.3, 9.1], "optB88-vdW": [-0.54, 0.81, 6.3, 7.5, 8.4], "RPBE": [-0.46, 0.83, 6.0, 7.3, 8.2], "bonds_at_the_saddle": "N–H 1.40 Å", "log10_prefactor": 14.6}, {"step": "CH* → C* + H*", "times": "2", "rev-vdW-DF2": [-0.12, 0.9, 5.1, 6.6, 7.6], "r²SCAN+rVV10": [-0.23, 0.88, 5.3, 6.8, 7.8], "optB88-vdW": [-0.03, 1.01, 4.0, 5.7, 6.8], "RPBE": [-0.03, 0.97, 4.4, 6.0, 7.1], "bonds_at_the_saddle": "C–H 1.47 Å", "log10_prefactor": 14.5}, {"step": "NH* → H* + N*", "times": "6", "rev-vdW-DF2": [-0.03, 1.23, 1.7, 3.8, 5.2], "r²SCAN+rVV10": [-0.09, 1.28, 1.2, 3.3, 4.8], "optB88-vdW": [0.03, 1.25, 1.4, 3.5, 5.0], "RPBE": [-0.01, 1.16, 2.4, 4.4, 5.7], "bonds_at_the_saddle": "N–H 1.52 Å", "log10_prefactor": 14.5}, {"step": "C* + N* → CN*", "times": "6", "rev-vdW-DF2": [0.94, 2.12, -9.3, -5.4, -2.7], "r²SCAN+rVV10": [1.04, 2.25, -10.7, -6.6, -3.6], "optB88-vdW": [0.81, 2.11, -9.2, -5.3, -2.6], "RPBE": [0.79, 2.06, -8.7, -4.9, -2.2], "bonds_at_the_saddle": "C–N 1.76 Å", "log10_prefactor": 13.2}, {"step": "CN* + H* → HCN*", "times": "6", "rev-vdW-DF2": [0.34, 0.84, 4.1, 5.6, 6.8], "r²SCAN+rVV10": [0.49, 0.92, 3.2, 5.0, 6.2], "optB88-vdW": [0.28, 0.84, 4.1, 5.7, 6.8], "RPBE": [0.34, 0.85, 4.0, 5.6, 6.7], "bonds_at_the_saddle": "C–H 1.44 Å", "log10_prefactor": 13.0}, {"step": "HCN* → HCN(g)", "times": "6", "rev-vdW-DF2": [2.44, 2.44, -8.7, -4.2, -1.1], "r²SCAN+rVV10": [2.66, 2.66, -11.1, -6.2, -2.8], "optB88-vdW": [2.3, 2.3, -7.2, -3.0, 0.0], "RPBE": [1.6, 1.6, 0.3, 3.2, 5.2], "log10_prefactor": 17.2}, {"step": "2 H* → H2*, with no saddle by assumption", "times": "4", "values": "as above"}, {"step": "H2* → H2(g)", "times": "4", "values": "as above"}]}]}, "competing_reactions": {"fastest_steps_of_each_reactant_and_ligand": {"Ru(dmbd)(CO)3*": [{"step": "Ru(dmbd)(CO)3* → Ru(dmbd)(CO)2* + CO*", "rev-vdW-DF2": [-0.62, 0.03, 12.5, 12.6, 12.6], "r²SCAN+rVV10": [-0.6, 0.03, 12.5, 12.5, 12.6], "optB88-vdW": [-0.59, 0.01, 12.7, 12.7, 12.7], "RPBE": [-0.86, 0.0, 13.0, 13.1, 13.1], "bonds_at_the_saddle": "Ru–C 2.38 Å", "log10_prefactor": 12.8}, {"step": "Ru(dmbd)(CO)3* → Ru(CH3C(CH)C(CH2)CH3)(CO)3* + H*", "values": "as above"}, {"step": "Ru(dmbd)(CO)3* → Ru(CO)3* + dmbd*", "note": "Its top isn't a converged saddle, but is held where a learned potential's was.", "rev-vdW-DF2": [-0.37, 0.6, 8.5, 9.6, 10.4], "r²SCAN+rVV10": [-0.34, 0.65, 8.0, 9.2, 10.0], "optB88-vdW": [-0.35, 0.55, 9.1, 10.1, 10.8], "RPBE": [-0.43, 0.56, 9.0, 10.0, 10.7], "log10_prefactor": 14.9}, {"step": "Ru(dmbd)(CO)3* → Ru(dmbd)(CO)3(g)", "rev-vdW-DF2": [4.44, 4.44, -27.5, -19.1, -13.3], "r²SCAN+rVV10": [5.17, 5.17, -35.3, -25.5, -18.7], "optB88-vdW": [4.16, 4.16, -24.6, -16.7, -11.2], "RPBE": [1.48, 1.48, 4.0, 6.9, 8.9], "log10_prefactor": 19.9}], "N2H4*": [{"step": "N2H4* → 2 NH2*", "values": "as above"}, {"step": "N2H4* → NH2NH* + H*", "rev-vdW-DF2": [-0.89, 0.73, 7.2, 8.2, 8.9], "r²SCAN+rVV10": [-1.0, 0.77, 6.7, 7.8, 8.6], "optB88-vdW": [-0.81, 0.78, 6.6, 7.8, 8.5], "RPBE": [-0.71, 0.85, 5.9, 7.2, 8.1], "bonds_at_the_saddle": "N–H 1.46 Å", "log10_prefactor": 14.6}, {"step": "N2H4* → N2H4(g)", "rev-vdW-DF2": [1.83, 1.83, -1.5, 1.7, 3.9], "r²SCAN+rVV10": [2.01, 2.01, -3.4, 0.1, 2.6], "optB88-vdW": [1.8, 1.8, -1.2, 2.0, 4.2], "RPBE": [0.96, 0.96, 7.7, 9.3, 10.4], "log10_prefactor": 17.8}], "dmbd*": [{"step": "dmbd* → CH3C(CH)C(CH2)CH3* + H*", "rev-vdW-DF2": [-0.45, 0.31, 11.8, 12.0, 12.2], "r²SCAN+rVV10": [-0.56, 0.27, 12.2, 12.4, 12.5], "optB88-vdW": [-0.27, 0.48, 9.9, 10.5, 11.0], "RPBE": [-0.24, 0.53, 9.4, 10.1, 10.6], "bonds_at_the_saddle": "C–H 1.57 Å", "log10_prefactor": 14.7}, {"step": "dmbd* → dmbd(g)", "rev-vdW-DF2": [2.74, 2.74, -10.8, -5.7, -2.1], "r²SCAN+rVV10": [3.13, 3.13, -14.9, -9.1, -5.0], "optB88-vdW": [2.61, 2.61, -9.3, -4.4, -1.1], "RPBE": [1.04, 1.04, 7.4, 9.3, 10.6], "log10_prefactor": 18.5}], "CO*": [{"step": "CO* → C* + O*", "rev-vdW-DF2": [-0.78, 1.51, -3.3, -0.5, 1.4], "r²SCAN+rVV10": [-0.95, 1.5, -3.2, -0.5, 1.4], "optB88-vdW": [-0.69, 1.59, -4.1, -1.3, 0.8], "RPBE": [-0.52, 1.73, -5.6, -2.5, -0.3], "bonds_at_the_saddle": "C–O 1.76 Å", "log10_prefactor": 12.7}, {"step": "CO* → CO(g)", "values": "as above"}]}, "the_precursor_alone": {"about": "One dose and purge of the precursor on the clean face at 400 °C, in rev-vdW-DF2's simulation.", "gases_given_off_less_taken_up_per_nm2": {"H2(g)": 11, "CO(g)": 8.2, "Ru(dmbd)(CO)3(g)": -2.7, "dmbd(g)": 0.11}, "left_on_each_nm2": {"CHCC*": 5.0, "C2*": 0.31}, "one_of_its_routes": "Ru(dmbd)(CO)3(g) → Ru(s) + 2 CHCC* + 3 CO(g) + 4 H2(g)", "steps": [{"step": "Ru(dmbd)(CO)3(g) → Ru(dmbd)(CO)3*", "values": "as above"}, {"step": "Ru(dmbd)(CO)3* → Ru(CH3C(CH)C(CH2)CH3)(CO)3* + H*", "values": "as above"}, {"step": "Ru(CH3C(CH)C(CH2)CH3)(CO)3* → Ru(CO)3* + CH3C(CH)C(CH2)CH3*", "values": "as above"}, {"step": "CH3C(CH)C(CH2)CH3* → CH3C(CH)C(CH)CH3* + H*", "values": "as above"}, {"step": "CH3C(CH)C(CH)CH3* → CH3C(C)C(CH)CH3* + H*", "values": "as above"}, {"step": "CH3C(C)C(CH)CH3* → CH3C(C)C(C)CH3* + H*", "values": "as above"}, {"step": "CH3C(C)C(C)CH3* → CH3C(C)C(C)CH2* + H*", "values": "as above"}, {"step": "CH3C(C)C(C)CH2* → CH3C(C)C(C)CH* + H*", "values": "as above"}, {"step": "CH3C(C)C(C)CH* → CH2C(C)C(C)CH* + H*", "values": "as above"}, {"step": "CH2C(C)C(C)CH* → CH2CC* + CHCC*", "values": "as above"}, {"step": "Ru(CO)3* → Ru(CO)2* + CO*", "values": "as above"}, {"step": "Ru(CO)2* → Ru(CO)* + CO*", "values": "as above"}, {"step": "CH2CC* → CHCC* + H*", "values": "as above"}, {"step": "Ru(CO)* → Ru* + CO*", "values": "as above"}, {"step": "CO* → CO(g)", "times": "3", "values": "as above"}, {"step": "2 H* → H2*, with no saddle by assumption", "times": "4", "values": "as above"}, {"step": "H2* → H2(g)", "times": "4", "values": "as above"}, {"step": "Ru* → Ru(s)", "values": "as above"}]}, "by_thermodynamics": {"about": "Each reactant's most favourable overall reaction by itself or with the film, whatever its rate, among the calculated solids and this network's gases, by rev-vdW-DF2's free energy at 300 °C.", "Ru(dmbd)(CO)3": {"reaction": "Ru(dmbd)(CO)3(g) → Ru(s) + 5 C(s) + 3/2 CO2(g) + 5/2 CH4(g)", "electronic energy, and free energy at 200, 300 and 400 °C with each gas at 1 bar, in eV": {"rev-vdW-DF2": [-3.3, -4.96, -5.27, -5.58], "r²SCAN+rVV10": [-3.36, -5.02, -5.33, -5.63], "optB88-vdW": [-3.24, -4.9, -5.21, -5.51], "RPBE": [-2.76, -4.42, -4.73, -5.03]}, "agreement": "The functionals agree on the sign at 300 °C, where they differ by up to 0.60 eV, or 12% of its mean size."}, "N2H4": {"reaction": "N2H4(g) → 2 H2(g) + N2(g)", "electronic energy, and free energy at 200, 300 and 400 °C with each gas at 1 bar, in eV": {"rev-vdW-DF2": [-0.21, -1.88, -2.13, -2.38], "r²SCAN+rVV10": [-0.06, -1.73, -1.98, -2.23], "optB88-vdW": [-0.34, -2.0, -2.25, -2.51], "RPBE": [-0.4, -2.07, -2.32, -2.57]}, "agreement": "The functionals agree on the sign at 300 °C, where they differ by up to 0.34 eV, or 16% of its mean size."}}, "decomposition_in_the_gas": {"method": "Single points in Gaussian bases in our DFT code, on PBE0-D3(BJ) structures, for the single steps that a search with the learned potential OrbMol-v2 found likeliest. Saddles have transition-state theory's rates, and bonds that break without one a ceiling, from rejoining at every collision. The rates are for 10 Pa of the vapour in 100 Pa of N2, and are forward ones alone, so less is lost where the products rejoin. Surfaces, chains and routes of several steps aren't counted, and can be far faster. Against 5 measured rates of silanes' and aluminium alkyls' eliminations at high pressure, the rates were off by a mean factor of 18.1 in ωB97M-V, 19.8 in PBE0-D3(BJ) and 86.0 in r²SCAN-D4. As free-energy barriers, in ωB97M-V, 8 differences between them of over 0.2 eV (0.68 on average) were 29% off, and 100% had the right sign. So ωB97M-V missed our pass mark (tenfold, with differences under 50% off and 85% right in sign). No transition metal's rate was checked, nor the slowing at low pressure. These rates aren't in the simulation.", "Ru(dmbd)(CO)3": {"fastest_at_400_°C": "Ru(dmbd)(CO)3 → Ru(dmbd)(CO)2 + CO", "log10 of a ceiling on the calculated channels' forward rate per second at 200, 300 and 400 °C": {"ωB97M-V": [0.7, 3.8, 5.8], "PBE0-D3(BJ)": [-1.4, 2.1, 4.5], "r²SCAN-D4": [-1.9, 1.7, 4.2], "ωB97M(2)": [-1.0, 2.4, 4.8], "CCSD(T)": [0.2, 3.4, 5.5]}}, "N2H4": {"fastest_at_400_°C": "N2H4 → 2 NH2", "doubts": ["The total lacks N2H4 → NHNH + H2, which has no rate but may be faster."], "log10 of a ceiling on the calculated channels' forward rate per second at 200, 300 and 400 °C": {"ωB97M-V": [-16.7, -11.6, -8.0], "PBE0-D3(BJ)": [-16.1, -11.1, -7.6], "r²SCAN-D4": [-13.5, -9.0, -5.9], "ωB97M(2)": [-16.8, -11.7, -8.1], "CCSD(T)": [-15.6, -10.7, -7.3]}}}}, "simulated_growth": {"about": "Simulated every 25 °C. Growth is the metal's atoms a nm² in the last cycle, and counts from 0.15. It's unlimited, as in chemical vapour deposition, if it's over 30 or if a dose of the precursor by itself still deposits over a quarter as much after 200 to 1,900 s of it, on the shared steps, which lack any traps or routes that this cycle's add. That deposit may then still be changing, by tenfold or more. What one reactant deposits otherwise is named at about that share, and etching is a net loss of the metal. Such rates assume an endless supply of gas. Self-limited growth needn't be saturated, since the cycle may clear the residues that stop a reactant by itself. A window is where growth is self-limited, the metal's share of the deposit is within 9 at.% of the film's, the precursor doesn't go on depositing with its residues, and no foreign solid is named. One is named only if it's favoured at the end of every dose (in unlimited growth, of the precursor's), among the elements and the incomplete set of compounds, nearly all binary, that were calculated. The face also has to hold over one atom a nm² of each of its foreign elements, even if only in whole ligands, so a solid may be favoured within a window too. Of several, the one that gains most for each of its atoms is named, though another may be more stable. Where the cycles swing, and no solid passes that test in all of them, one that passes it in over half of them is named. All four functionals put every checked deposition from a halide, a carbonyl or RuO4 too far uphill, by about half of its enthalpy's mean size, so a lack of growth, or etching, may be false even where they agree.", "doubt": "As the precursor lands, a ligand already lets go of much of its hold on the metal, so its binding includes that, and its first barriers aren't those of the whole molecule. Whether a search finds such a form is partly chance, and can make similar precursors' binding differ by over 2 eV. The precursor's carbon has no sink in the model's main runs, so any that stays shuts the face, and limits the growth by assumption. A lack of deposition by the precursor alone, or a window's upper end, is therefore no sign that it's stable. In the other limit, if its carbon can also become graphite with no barrier, which may be too easy, the precursor alone first goes on depositing at 275 °C in rev-vdW-DF2. Only bare C atoms and chains become graphite, so any other fragments can jam the face, and delay that by over 100 K. Whether rev-vdW-DF2 has a window rests on which adsorbates are assumed to crowd each other.", "rev-vdW-DF2": {"outcomes": {"50 to 300 °C": "no growth of Ru, with solid C favoured", "325 °C": "self-limited growth, with solid C favoured", "350 to 650 °C": "self-limited growth"}, "°C": [100, 150, 200, 250, 300, 350, 400], "Ru in a cycle": [0, 0, 0, 0, 0, 2.1, 2.1], "Ru from the precursor alone, with no sink for its carbon": [0, 0, 0, 0, 0, 0, 0], "Ru from the precursor alone, if its residues can form solids, and its carbon graphite, with no barrier": [0, 0, 0, 0.0083, 2.7, 3.6, 15], "where_the_layer_swings_from_cycle_to_cycle_so_that_the_last_ones'_mean_is_given": "325 °C", "C left in broken ligands by its first dose": [10, 16, 16, 16, 16, 16, 16], "at_300_°C_where_the_cycles_give_no_growth": {"left_on_each_nm2": {"N*": 7.9, "CHCC*": 5.2}, "most_limiting_step": "C* + N* → CN*, in the dose and purge of N2H4. Its barrier on the bare face is 2.12 eV. Made ten times faster both ways, it raises the growth a few cycles later from 0.0022 to 2.5, the most of 36 tried that pile up no residue. Over the last 20 of 200 more cycles the mean growth is 2.5 with that haste, and 0.0022 without."}}, "r²SCAN+rVV10": {"outcomes": {"50 to 325 °C": "no growth of Ru, with solid C favoured", "350 °C": "self-limited growth, with solid C favoured", "375 to 650 °C": "self-limited growth"}, "°C": [100, 150, 200, 250, 300, 350, 400], "Ru in a cycle": [0, 0, 0, 0, 0, 1.2, 2.0], "Ru from the precursor alone, with no sink for its carbon": [0.0064, 0, 0, 0, 0, 0, 0], "Ru from the precursor alone, if its residues can form solids, and its carbon graphite, with no barrier": [0.0064, 0, 0, 0, 2.7, 3.0, 7.4], "C left in broken ligands by its first dose": [9.1, 13, 16, 16, 16, 16, 16], "at_325_°C_where_the_cycles_give_no_growth": {"left_on_each_nm2": {"N*": 8.5, "CHCC*": 5.3}, "most_limiting_step": "C* + N* → CN*, in the dose and purge of N2H4. Its barrier on the bare face is 2.25 eV. Made ten times faster both ways, it raises the growth a few cycles later from 0.0021 to 2.5, the most of 34 tried that pile up no residue. Over the last 20 of 200 more cycles the mean growth is 2.5 with that haste, and 0.0021 without."}}, "optB88-vdW": {"outcomes": {"50 to 325 °C": "no growth of Ru, with solid C favoured", "350 to 650 °C": "self-limited growth"}, "°C": [100, 150, 200, 250, 300, 350, 400], "Ru in a cycle": [0, 0, 0, 0, 0, 2.5, 2.6], "Ru from the precursor alone, with no sink for its carbon": [0, 0, 0, 0, 0, 0, 0], "Ru from the precursor alone, if its residues can form solids, and its carbon graphite, with no barrier": [0, 0, 0, 0, 2.8, 3.0, 6.7], "C left in broken ligands by its first dose": [9.3, 16, 16, 16, 16, 16, 16], "at_325_°C_where_the_cycles_give_no_growth": {"left_on_each_nm2": {"N*": 6.2, "CHCC*": 5.2}, "most_limiting_step": "C* + N* → CN*, in the dose and purge of N2H4. Its barrier on the bare face is 2.11 eV. Made ten times faster both ways, it raises the growth a few cycles later from 0.0086 to 2.5, the most of 40 tried that pile up no residue. Over the last 20 of 200 more cycles the mean growth is 2.5 with that haste, and 0.0086 without."}}, "RPBE": {"outcomes": {"50 to 275 °C": "no growth of Ru, with solid C favoured", "300 °C": "no growth of Ru", "325 to 650 °C": "self-limited growth"}, "°C": [100, 150, 200, 250, 300, 350, 400], "Ru in a cycle": [0, 0, 0, 0, 0.1, 0.36, 0.38], "Ru from the precursor alone, with no sink for its carbon": [0, 0, 0, 0, 0, 0, 0], "Ru from the precursor alone, if its residues can form solids, and its carbon graphite, with no barrier": [0, 0, 0.49, 5.5, 170, 100, 30], "still_changing_in_the_last_cycle": "275 °C", "C left in broken ligands by its first dose": [12, 16, 16, 14, 11, 6.5, 4.5], "at_300_°C_where_the_cycles_give_no_growth": {"left_on_each_nm2": {"N*": 5.3, "C*": 4.2, "CN*": 0.068}, "most_limiting_step": "C* + N* → CN*, in the dose and purge of N2H4. Its barrier on the bare face is 2.06 eV. Made ten times faster both ways, it raises the growth a few cycles later from 0.1 to 0.42, the most of 34 tried that pile up no residue. Over the last 20 of 200 more cycles the mean growth is 0.42 with that haste, and 0.1 without."}}, "rev-vdW-DF2, if every adsorbate crowds every other": {"50 to 400 °C": "no growth of Ru, with solid C favoured", "425 °C": "self-limited growth, with solid C favoured", "450 to 650 °C": "self-limited growth"}}, "one_simulated_cycle": {"about": "Cycle 4 of rev-vdW-DF2's simulation at 375 °C, on each nm². Only the largest amounts are given.", "doses": [{"dose": "Ru(dmbd)(CO)3", "gases_given_off_less_taken_up": {"H2(g)": 7.3, "CO(g)": 6.2, "Ru(dmbd)(CO)3(g)": -2.1, "N2(g)": 0.38, "dmbd(g)": 0.1, "HCN(g)": 0.04}, "left_after_its_purge": {"CHCC*": 5.1, "N*": 4.8, "C2*": 0.2}}, {"dose": "N2H4", "gases_given_off_less_taken_up": {"H2(g)": 39000, "N2H4(g)": -20000, "N2(g)": 20000, "HCN(g)": 12}, "left_after_its_purge": {"N*": 5.6, "C*": 3.9}}]}, "simulated_window_up_to_400_°C": {"rev-vdW-DF2": "350 to 400 °C", "r²SCAN+rVV10": "375 to 400 °C", "optB88-vdW": "350 to 400 °C", "RPBE": "325 to 400 °C", "agreement": "All have one, and share 375 to 400 °C.", "rev-vdW-DF2, if every adsorbate crowds every other": "none", "what the precursor's own deposition leaves of each window if its carbon can also become graphite with no barrier": {"rev-vdW-DF2": "none", "r²SCAN+rVV10": "none", "optB88-vdW": "none", "RPBE": "none"}, "caveat": "Within rev-vdW-DF2's window, a long dose of the precursor by itself favours solid C. It might go on decomposing on that solid, which the model can't show, so a real window may end far lower.", "solids_within_a_cycle": "At 375 °C rev-vdW-DF2 favours solid C after Ru(dmbd)(CO)3, by 0.86 eV an atom. The model keeps such atoms on top, for another dose to remove, so a real film may be less pure, or that solid.", "self-limited growth, without the window's other conditions": {"rev-vdW-DF2": "325 to 400 °C", "r²SCAN+rVV10": "350 to 400 °C", "optB88-vdW": "350 to 400 °C", "RPBE": "325 to 400 °C"}}}